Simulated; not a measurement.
{"material": "Ir(111) on PbF₂(110) (fluorite structure)", "family": "metal films on oxides and halides", "design": {"metal": "Ir(111)", "substrate": "PbF2(110)"}, "interface": "Ir(111) on PbF₂(110) (fluorite structure)", "metal_structure": "fcc", "model": "A clean film on a clean face, at 0 K. It is strained to a common cell with at least six of its atoms to a layer, and never to a smaller one or a multiple of that, even where the two lattices match, so it usually meets the face at many different sites. The work of adhesion is the work to part them, or twice the metal's surface energy if that is less. The contact angle follows from it by the Young–Dupré equation.", "method": "r²SCAN+rVV10 with PAW at 450 eV, in the DFT code. The learned potential PET-MAD searched for the face's reconstruction and the film's placing, and DFT relaxed the lowest that it found, with the ceramic's lower half held and the film's outer layers rigid. There is no dipole correction. Each material's crystal and surface energy, and an insulator's band edges, were calculated once beforehand, and aren't among this design's timed runs.", "check_against_measurements": {"summary": "The work of adhesion was compared with published wetting, mostly read at second hand (Harding 1970, Ogino 1973, Li 1992, Gladkikh 2015, and others). Nearly all is of liquid drops, whose works were divided by 0.78, the median ratio of the liquids' measured tensions to the calculated surface energies. On 46 pairs, changes were 0.73 J/m² off, against 0.84 for predicting none, but changes of substrate alone were no better than predicting none, and Fe, Co and Ni on silica came out about 1 J/m² too low. So the least change is supported only for a change of metal. A single contact angle, fitted to all pairs, does better, at 0.60. Pairs that reacted in the laboratory were left out, though some are allowed here, such as Ti on MgO. The angle was not scored, and the height and the barrier are unchecked. Three pairs that were found later, on Y₂O₃ and BaTiO₃, were missed by 0.4 to 0.6 J/m², and leave those figures nearly as they are. Only 16 of the listed crystals were compared, so the rest are unchecked, as are films of Sb, Bi and compounds.", "properties": {"work of adhesion": {"bar": "missed, with an error in a change of 0.73 J/m² where at most 0.45 was allowed, and 73% of signs right where 80% were needed", "least_change_taken_as_resolved": "0.8 J/m²"}}, "failed": {"a work of adhesion's change between two substrates": "an error in a change of 0.68 J/m², against a bar of 0.45 and 0.60 for predicting no change"}}, "warnings": ["There is no spin–orbit coupling, which weakens the bonds of metallic bismuth, and lowers the conduction edge of a compound of lead or bismuth."], "work_of_adhesion_J_per_m2": 0.67, "work_to_part_J_per_m2": 0.67, "work_to_part_before_sides_relax_J_per_m2": 0.92, "work_to_part_by_PET_MAD_J_per_m2": 0.35, "given_back_as_sides_relax_J_per_m2": {"film": 0.02, "ceramic": 0.23}, "contact_angle_degrees": 140, "metal_surface_energy_J_per_m2": 2.91, "ceramic_surface_energy_mean_of_both_faces_J_per_m2": 0.43, "first_layer_above_highest_ceramic_atom_angstrom": 2.28, "first_layer_to_nearest_ceramic_atom": {"Ir–F": {"least_angstrom": 2.22, "mean_angstrom": 3.13, "film_atoms": 15, "film_atoms_near_the_least": 3, "near_means_within_angstrom": 0.35}, "Ir–Pb": {"least_angstrom": 2.77, "mean_angstrom": 3.46, "film_atoms": 15, "film_atoms_near_the_least": 4, "near_means_within_angstrom": 0.35}}, "in_the_top_angstrom_of_a_cell_of_the_bare_face": "1 Pb and 2 F", "area_angstrom2": 98.1, "film_principal_strains": [0.0242, 0.0035], "angle_as_laid_between_film_shortest_in_plane_bond_and_face_shortest_repeat_degrees": 25.2, "k_mesh": [4, 2, 1], "electron_barrier_with_HSE06_edges_eV": 2.86, "ceramic_HSE06_gap_on_its_mesh_eV": 5.75, "barrier_range_over_the_middle_atoms_eV": 0.61, "barrier_definition": "The bulk's HSE06 conduction edge, lined up on the electrostatic potential at the slab's middle atoms, less the slab's r²SCAN+rVV10 Fermi level. The range is the span of those atoms' line-ups. That span is between single sites of a thin, relaxed slab, and isn't the mean's error. In 173 test designs the innermost atoms alone moved the mean by at most about 0.25 eV.", "bulk_HSE06_and_r2SCAN_edges_seconds_on_16_CPUs": 18, "crystals": ["PbF₂ is indexed in Fm-3m, with a = 5.891 Å, as DFT relaxed it. It started from the Crystallography Open Database's entry 9014557, which PET-MAD relaxed first."], "structure_relaxed_by_PET_MAD": {"cell_angstrom": [[4.165, 5.891, 0.0], [-12.496, 5.891, 0.0], [0.0, 0.0, 26.472]], "elements": ["F", "F", "F", "F", "Pb", "Pb", "Pb", "Pb", "F", "F", "F", "F", "F", "F", "F", "F", "Pb", "Pb", "Pb", "Pb", "F", "F", "F", "F", "F", "F", "F", "F", "Pb", "Pb", "Pb", "Pb", "F", "F", "F", "F", "F", "F", "F", "F", "Pb", "Pb", "Pb", "Pb", "F", "F", "F", "F", "Ir", "Ir", "Ir", "Ir", "Ir", "Ir", "Ir", "Ir", "Ir", "Ir", "Ir", "Ir", "Ir", "Ir", "Ir", "Ir", "Ir", "Ir", "Ir", "Ir", "Ir", "Ir", "Ir", "Ir", "Ir", "Ir", "Ir", "Ir", "Ir", "Ir", "Ir", "Ir", "Ir", "Ir", "Ir", "Ir", "Ir", "Ir", "Ir", "Ir", "Ir", "Ir", "Ir", "Ir", "Ir", "Ir", "Ir", "Ir", "Ir", "Ir", "Ir", "Ir", "Ir", "Ir", "Ir", "Ir", "Ir", "Ir", "Ir", "Ir"], "positions_angstrom": [[-6.249, 7.258, 5.55], [-2.083, 7.258, 5.55], [-10.414, 7.258, 5.55], [-2.083, 1.367, 5.55], [-8.324, 5.89, 5.5], [-4.159, 5.89, 5.5], [-12.49, 5.89, 5.5], [0.007, 5.89, 5.5], [-6.249, 10.412, 5.549], [-6.249, 4.522, 5.549], [2.082, 4.522, 5.549], [-2.083, 4.522, 5.549], [-8.331, 10.309, 7.384], [-8.331, 4.418, 7.384], [-0.0, 4.418, 7.384], [-4.165, 4.418, 7.384], [-6.248, 8.836, 7.384], [-6.248, 2.945, 7.384], [2.083, 2.945, 7.384], [-2.083, 2.945, 7.384], [-8.331, 7.363, 7.384], [-4.165, 7.363, 7.384], [0.0, 1.473, 7.384], [0.0, 7.363, 7.384], [-6.233, 7.332, 9.598], [-1.956, 7.357, 9.637], [-10.568, 7.403, 9.762], [-2.074, 1.477, 9.823], [-8.298, 5.91, 9.633], [-4.179, 5.864, 9.592], [0.002, 0.001, 9.818], [-0.051, 5.865, 9.741], [-6.385, 10.308, 9.711], [-6.295, 4.492, 9.557], [2.254, 4.362, 9.77], [-2.004, 4.442, 9.633], [-8.245, 10.34, 12.093], [-8.278, 4.44, 11.5], [-0.008, 4.119, 11.417], [-4.169, 4.166, 11.316], [-6.133, 8.797, 11.6], [-6.317, 2.96, 11.609], [-10.332, 8.808, 11.649], [-2.083, 3.006, 11.658], [-8.258, 7.557, 11.42], [-4.154, 7.39, 11.439], [-0.027, 1.394, 12.11], [-0.481, 6.952, 12.106], [-10.373, 8.814, 14.456], [-10.647, 11.557, 14.442], [-7.853, 7.592, 14.437], [-8.133, 10.381, 14.352], [-12.568, 7.211, 14.352], [-5.359, 6.435, 14.432], [-5.636, 9.189, 14.446], [-10.06, 6.05, 14.444], [-2.879, 5.288, 14.436], [-3.154, 8.008, 14.442], [-7.584, 4.884, 14.433], [-0.355, 4.105, 14.435], [-0.624, 6.818, 14.33], [-5.076, 3.719, 14.433], [-2.592, 2.532, 14.449], [-11.013, 7.363, 16.592], [-11.275, 10.118, 16.618], [-8.512, 6.183, 16.619], [-8.781, 8.945, 16.588], [-9.047, 11.695, 16.566], [-6.015, 5.007, 16.602], [-6.289, 7.753, 16.606], [-6.582, 10.506, 16.587], [-3.499, 3.835, 16.615], [-3.788, 6.576, 16.619], [-4.067, 9.329, 16.611], [-0.999, 2.645, 16.589], [-1.279, 5.425, 16.572], [-1.557, 8.141, 16.578], [0.929, 6.978, 16.594], [-11.648, 5.916, 18.758], [-11.926, 8.665, 18.758], [-9.149, 4.738, 18.758], [-9.427, 7.487, 18.758], [-9.705, 10.236, 18.758], [-6.65, 3.56, 18.758], [-6.928, 6.309, 18.758], [-7.205, 9.058, 18.758], [-4.151, 2.382, 18.758], [-4.428, 5.131, 18.758], [-4.706, 7.88, 18.758], [-1.652, 1.203, 18.758], [-1.929, 3.952, 18.758], [-2.207, 6.701, 18.758], [0.292, 5.523, 18.758], [-10.353, 8.796, 20.972], [-10.63, 11.545, 20.972], [-7.853, 7.618, 20.972], [-8.131, 10.367, 20.972], [-12.574, 7.225, 20.972], [-5.354, 6.44, 20.972], [-5.632, 9.189, 20.972], [-10.075, 6.047, 20.972], [-2.855, 5.262, 20.972], [-3.133, 8.01, 20.972], [-7.576, 4.869, 20.972], [-0.356, 4.083, 20.972], [-0.633, 6.832, 20.972], [-5.076, 3.691, 20.972], [-2.577, 2.512, 20.972]]}, "structure_relaxed_by_DFT": {"cell_angstrom": [[4.165, 5.891, 0.0], [-12.496, 5.891, 0.0], [0.0, 0.0, 26.472]], "elements": ["F", "F", "F", "F", "Pb", "Pb", "Pb", "Pb", "F", "F", "F", "F", "F", "F", "F", "F", "Pb", "Pb", "Pb", "Pb", "F", "F", "F", "F", "F", "F", "F", "F", "Pb", "Pb", "Pb", "Pb", "F", "F", "F", "F", "F", "F", "F", "F", "Pb", "Pb", "Pb", "Pb", "F", "F", "F", "F", "Ir", "Ir", "Ir", "Ir", "Ir", "Ir", "Ir", "Ir", "Ir", "Ir", "Ir", "Ir", "Ir", "Ir", "Ir", "Ir", "Ir", "Ir", "Ir", "Ir", "Ir", "Ir", "Ir", "Ir", "Ir", "Ir", "Ir", "Ir", "Ir", "Ir", "Ir", "Ir", "Ir", "Ir", "Ir", "Ir", "Ir", "Ir", "Ir", "Ir", "Ir", "Ir", "Ir", "Ir", "Ir", "Ir", "Ir", "Ir", "Ir", "Ir", "Ir", "Ir", "Ir", "Ir", "Ir", "Ir", "Ir", "Ir", "Ir", "Ir"], "positions_angstrom": [[-6.249, 7.258, 5.55], [-2.083, 7.258, 5.55], [-10.414, 7.258, 5.55], [-2.083, 1.367, 5.55], [-8.324, 5.89, 5.5], [-4.159, 5.89, 5.5], [-12.49, 5.89, 5.5], [0.007, 5.89, 5.5], [-6.249, 10.412, 5.549], [-6.249, 4.522, 5.549], [2.082, 4.522, 5.549], [-2.083, 4.522, 5.549], [-8.331, 10.309, 7.384], [-8.331, 4.418, 7.384], [0.0, 4.418, 7.384], [-4.165, 4.418, 7.384], [-6.248, 8.836, 7.384], [-6.248, 2.945, 7.384], [2.083, 2.945, 7.384], [-2.083, 2.945, 7.384], [-8.331, 7.363, 7.384], [-4.165, 7.363, 7.384], [0.0, 1.473, 7.384], [0.0, 7.363, 7.384], [-6.236, 7.318, 9.589], [-1.948, 7.342, 9.616], [-10.589, 7.408, 9.769], [-2.044, 1.475, 9.778], [-8.291, 5.912, 9.627], [-4.182, 5.849, 9.576], [0.007, -0.013, 9.828], [-0.058, 5.851, 9.746], [-6.386, 10.308, 9.687], [-6.306, 4.503, 9.548], [2.253, 4.354, 9.781], [-1.98, 4.45, 9.627], [-8.225, 10.35, 12.092], [-8.282, 4.415, 11.45], [-0.019, 4.093, 11.406], [-4.156, 4.068, 11.203], [-6.121, 8.804, 11.576], [-6.31, 2.929, 11.583], [-10.341, 8.797, 11.64], [-2.083, 2.966, 11.624], [-8.272, 7.571, 11.401], [-4.159, 7.386, 11.396], [-0.018, 1.38, 12.104], [-0.517, 6.912, 12.092], [-10.368, 8.82, 14.405], [-10.656, 11.561, 14.401], [-7.862, 7.603, 14.394], [-8.142, 10.387, 14.324], [-12.578, 7.245, 14.328], [-5.361, 6.444, 14.396], [-5.633, 9.196, 14.396], [-10.058, 6.056, 14.404], [-2.88, 5.292, 14.395], [-3.167, 8.024, 14.4], [-7.593, 4.892, 14.39], [-0.357, 4.126, 14.393], [-0.632, 6.85, 14.312], [-5.079, 3.743, 14.392], [-2.598, 2.549, 14.393], [-11.016, 7.362, 16.541], [-11.285, 10.114, 16.563], [-8.508, 6.183, 16.562], [-8.777, 8.939, 16.547], [-9.051, 11.681, 16.509], [-6.014, 5.005, 16.554], [-6.292, 7.756, 16.555], [-6.582, 10.506, 16.537], [-3.507, 3.83, 16.563], [-3.786, 6.578, 16.563], [-4.065, 9.326, 16.564], [-0.994, 2.637, 16.538], [-1.284, 5.409, 16.529], [-1.555, 8.139, 16.526], [0.925, 6.976, 16.535], [-11.649, 5.919, 18.704], [-11.926, 8.668, 18.704], [-9.149, 4.74, 18.704], [-9.427, 7.49, 18.704], [-9.705, 10.238, 18.704], [-6.65, 3.562, 18.704], [-6.928, 6.311, 18.704], [-7.206, 9.06, 18.704], [-4.151, 2.384, 18.704], [-4.429, 5.133, 18.704], [-4.706, 7.882, 18.704], [-1.652, 1.206, 18.704], [-1.93, 3.955, 18.704], [-2.207, 6.704, 18.704], [0.292, 5.526, 18.704], [-10.353, 8.799, 20.917], [-10.63, 11.548, 20.917], [-7.854, 7.62, 20.917], [-8.131, 10.369, 20.917], [-12.574, 7.228, 20.917], [-5.354, 6.442, 20.917], [-5.632, 9.191, 20.917], [-10.075, 6.05, 20.917], [-2.855, 5.264, 20.917], [-3.133, 8.013, 20.917], [-7.576, 4.871, 20.917], [-0.356, 4.086, 20.917], [-0.634, 6.835, 20.917], [-5.077, 3.693, 20.917], [-2.578, 2.515, 20.917]]}, "notes_on_the_results": {"warnings": ["The ceramic's top, from which the height is taken, is at its highest F, and 0.54 Å above the bare face's. Of the atoms in its outer 1 Å, 3 of 8 F have risen by 0.58 to 0.61 Å and 3 of 8 F have sunk by 0.10 to 0.28 Å. The rest have kept their heights within 0.1 Å."]}, "run_times": ["search of a film's placings with PET-MAD (108 atoms): 103 s on 16 vCPUs (AMD EPYC).", "r²SCAN+rVV10 relaxation of a slab, 5 runs (48 to 108 atoms): 23 to 299 s each on 16 vCPUs (AMD EPYC).", "r²SCAN+rVV10 levels of a slab (108 atoms): 467 s on 16 vCPUs (Intel Xeon)."]}